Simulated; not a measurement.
{"formula": "WTeSe", "space_group": "P-6m2", "property": "piezoelectric response", "method": {"name": "r²SCAN+rVV10, from the Berry phases and stresses of strained cells, the Born charges and the vibrations at Γ, at 0 K, with the response to a field in r²SCAN", "program": "dft", "known_error": "In our tests of r²SCAN on three crystals like wurtzite, d₃₃ was 2 to 20% from the measured one, and a soft crystal's coefficients, or those whose electrons' and atoms' parts largely cancel, can be much further off."}, "notes": ["The coefficients are the independent ones of one domain, in Voigt's notation, with x along a and y in the plane of a and b. e is for a held strain, and d for a free crystal. Both change sign in the inverted crystal.", "The remaining notes are on the crystal's structure and ground state.", "The ground state's two gaps alone don't show whether spin–orbit coupling has inverted the bands.", "Without spin–orbit coupling, a narrow gap in r²SCAN+rVV10 of a compound of Sb, Te, Hg or Tl can be too wide as well as too narrow.", "With spin–orbit coupling a gap in r²SCAN+rVV10 is usually too narrow, unless the bands are inverted, so it needn't be nearer the real one than the gap without."], "caution": "Some of these results are doubtful; see the notes after them.", "structure": {"cell": {"a": 3.412, "c": 13.705}, "sites": [["W", "1a", 0, 0, 0], ["W", "1d", "1/3", "2/3", 0.5], ["Te", "2g", 0, 0, 0.365], ["Se", "2h", "1/3", "2/3", 0.1188]], "relaxed_in": "r²SCAN+rVV10", "starting_structure": "a calculated one from the Alexandria database"}, "values": {"largest_longitudinal_e_C_per_m2": 0.05, "largest_longitudinal_d_pC_per_N": 0.3, "largest_shear_d_pC_per_N": 0.7, "size_of_hydrostatic_d_pC_per_N": 0.0, "largest_longitudinal_g_mV_m_per_N": 2.3, "largest_thickness_coupling_k2_percent": 0.0, "largest_shear_thickness_coupling_k2_percent": 0.0, "largest_clamped_film_e31f_C_per_m2": 0.06, "largest_harvesting_figure_GPa": 0.02, "e_C_per_m2": {"e22": 0.05}, "d_pC_per_N": {"d22": 0.3}, "elastic_constants_GPa": {"C11": 172, "C12": 32.8, "C13": 11.2, "C33": 47.1, "C44": 17.5}}, "ground_state": {"method": "r²SCAN+rVV10", "program": "dft", "energy_above_hull_meV_per_atom": 49, "magnetic_order": "none"}, "notes_on_the_results": {"notes": ["The longitudinal e is largest in size along the lattice's [1 −1 0], at +0.05 C/m². Of that, −0.06 comes from the electrons with the atoms held, and +0.11 from the atoms' shifts, to which the vibration at 202 cm⁻¹ (58% W and 42% Te, by kinetic energy) gives +0.15.", "A plate's most nearly longitudinal thickness vibration has a coupling k² of under 0.1%, however the plate is cut. A shear thickness vibration's k² is under 0.1% in any cut.", "In a film that its substrate holds in the plane, the transverse coefficient e₃₁,f, which is the charge on its faces for a stretch in the plane, is up to 0.06 C/m² in size, with the film's normal along the lattice's [1 −1 0]. With that normal, e₃₁,f is −0.06 C/m² for a stretch along (x, y, z) = (0.50, 0.87, 0.00), against 0.00 for one across that. Of the −0.06, +0.07 comes from the electrons with the atoms held, and −0.13 from the atoms' shifts, to which the vibration at 202 cm⁻¹ (58% W and 42% Te, by kinetic energy) gives −0.17. The harvesting figure e₃₁,f²/ε is under 0.1 GPa.", "In size, the largest longitudinal d is 0.3 pC/N, along the lattice's [1 −1 0]. The largest voltage coefficient g of a plate with electrodes on its faces, which is d over the free crystal's permittivity, both along its normal, is 2.3 mV m/N, along the lattice's [1 −1 0]. The largest shear coefficient of any cut is 0.7 pC/N in size, with the field along a, and the shear in a plane that contains the field. The crystal isn't polar, so an equal pressure on all sides gives no polarisation.", "No total e here reaches 0.1 C/m², and two programs' values can differ by 0.02 C/m², so e and the figures that follow from it are rough.", "Spin–orbit coupling may invert the bands, and these values, which leave it out, could then be far off.", "The remaining notes are on the crystal's structure and ground state.", "Another structure of this formula, one from Alexandria in space group C2/m, lies 34 meV per atom below the crystal."]}, "run_times": {"this_property": ["r²SCAN+rVV10 finite-difference Γ-point phonons with their ground state (6 atoms, 363 k-points): 2.2 min on 16 vCPUs (Intel Xeon).", "r²SCAN DFPT permittivity and Born charges with their ground state (6 atoms, 363 k-points, 900-point k-mesh for the density and further k-points of its own for the field's response): 54 s on 16 vCPUs (Intel Xeon).", "r²SCAN+rVV10 single point with Berry-phase polarisation, 3 runs (6 atoms, 676 k-points): 18 s each on 4 vCPUs (Intel Xeon), summing to 54 s.", "r²SCAN+rVV10 single point with Berry-phase polarisation, 2 runs (6 atoms, 676 k-points): 19 to 22 s each on 16 vCPUs (Intel Xeon).", "Together these used 64 vCPU-minutes."]}}